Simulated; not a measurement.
{"material": "amorphous In₃₂Sn₂₈Zn₂₀Zr₂₀ oxide", "nominal_atomic_percent": {"In": 12.12, "O": 62.12, "Sn": 10.61, "Zn": 7.58, "Zr": 7.58}, "how_its_cells_were_made": "The learned potential PET-MAD-S 1.6 cooled 6 melts of about 100 atoms (starting temperature 3700 to 4200 K) at 81 to 92 K/ps, with its pressure corrected to DFT's, to 45% of their starting temperature, and then to 300 K in a few ps. VASP, in r²SCAN+rVV10 without spin, then relaxed each glass's atoms and volume at 0 K. Springs kept the hot anions from pairing. So fast a quench leaves more disorder than a real glass has, and the composition may really crystallise or unmix.", "cell": "Number 4 of 6. One cell's values scatter about the glass's.", "atoms_in_the_cell": {"In": 12, "O": 61, "Sn": 11, "Zn": 7, "Zr": 7}, "structure": {"method": "A learned potential's quench, last relaxed in r²SCAN+rVV10 by our DFT code.", "cubic_cell_side_angstrom": 10.698, "positions_angstrom": {"In": [[10.26, 9.57, 8.72], [2.75, 1.1, 8.33], [10.06, 4.81, 4.3], [4.51, 8.02, 2.29], [10.21, 1.43, 10.61], [10.25, 2.8, 7.63], [5.67, 9.38, 6.98], [2.03, 7.8, 10.7], [4.27, 5.45, 8.47], [5.84, 0.06, 3.67], [7.52, 4.05, 9.75], [8.08, 2.41, 3.13]], "O": [[1.5, 9.02, 4.34], [5.78, 4.09, 1.89], [6.63, 9.2, 2.51], [3.46, 7.32, 9.04], [0.56, 6.43, 9.96], [9.27, 7.73, 8.74], [1.02, 7.41, 7.01], [3.1, 5.35, 6.71], [3.22, 4.51, 10.07], [10.07, 9.6, 6.62], [0.57, 8.34, 1.49], [0.44, 4.32, 8.74], [4.82, 0.28, 5.61], [4.67, 1.34, 2.05], [3.66, 1.4, 10.21], [1.52, 9.21, 9.21], [2.89, 3.83, 2.25], [6.35, 8.33, 8.76], [7.07, 9.1, 5.45], [9.44, 1.47, 6.22], [8.18, 5.37, 0.58], [6.99, 0.52, 7.11], [0.56, 6.5, 4.08], [4.03, 9.69, 3.41], [1.68, 0.51, 1.98], [4.08, 8.13, 6.21], [6.18, 10.46, 10.59], [9.66, 0.2, 1.61], [4.1, 2.56, 7.18], [0.55, 5.27, 1.68], [8.82, 10.61, 9.8], [2.16, 10.35, 6.65], [4.42, 4.27, 4.79], [1.48, 4.11, 4.37], [3.1, 1.99, 4.25], [7.09, 3.43, 6.69], [3.04, 6.51, 1.34], [8.97, 2.6, 9.32], [7.95, 4.36, 4.01], [0.86, 2.76, 0.72], [5.82, 5.93, 6.95], [8.74, 6.69, 2.92], [0.57, 0.99, 8.82], [9.15, 6.81, 5.98], [9.78, 4.49, 6.42], [8.26, 5.51, 8.33], [6.25, 2.46, 9.33], [3.55, 6.75, 3.81], [10.09, 2.97, 3.16], [0.87, 0.8, 4.22], [9.52, 9.17, 4.11], [6.04, 2.21, 4.23], [6.41, 6.39, 4.41], [7.92, 0.54, 3.91], [1.52, 2.36, 6.83], [3.68, 9.08, 0.64], [8.34, 8.19, 0.5], [5.85, 6.76, 1.4], [7.39, 1.66, 1.28], [4.09, 10.0, 8.29], [5.91, 5.47, 9.75]], "Sn": [[4.57, 6.28, 5.42], [4.54, 3.09, 3.16], [8.51, 10.5, 5.65], [2.08, 5.69, 2.96], [1.28, 4.57, 10.57], [2.66, 8.55, 7.65], [5.55, 1.64, 0.26], [2.79, 3.53, 5.85], [5.8, 2.02, 6.29], [0.01, 7.99, 5.33], [7.14, 5.6, 2.43]], "Zn": [[0.52, 0.68, 6.12], [7.67, 1.13, 8.81], [7.72, 8.05, 3.91], [3.18, 0.2, 0.94], [4.58, 5.31, 0.65], [4.9, 9.09, 9.85], [9.9, 6.83, 1.31]], "Zr": [[1.28, 2.41, 2.83], [7.61, 5.28, 6.15], [7.53, 7.07, 9.7], [7.84, 10.04, 1.02], [2.82, 10.58, 4.71], [0.32, 9.85, 2.73], [10.29, 6.1, 7.98]]}}, "density": {"method": "The volume that VASP's r²SCAN+rVV10 gave after the learned potential's quench.", "known_error": "It was 4% from the measured density (root mean square) in 45 oxide glasses and dense films.", "g_per_cm3": 6.45}, "thermal_conductivity": {"method": "Calculated by the harmonic theory of Allen and Feldman, in r²SCAN+rVV10 without spin, by our plane-wave PAW DFT code. That relaxed the cell's atoms again at its volume, to 0.003 eV/Å, and found its force constants by perturbation theory, at 500 eV and Γ. They were interpolated to 4×4×4 wavevectors, with the long-ranged forces of the Born charges. A mode's diffusivity sums its couplings to the others by the heat flux, and we gave that sum's delta function a Gaussian's standard deviation of 1.1 meV, which is four spacings of the lower half of the modes. The modes have Bose–Einstein statistics, and the structure is frozen at every temperature. Anharmonicity, the long free paths of sound waves, any electrons' heat and a film's interfaces are left out.", "known_error": "It usually reads low, and it failed its check on films. For about 55 bulk oxide glasses at room temperature, it gave a median 0.8 of the measured value, and 0.65 to 1.1 for eight in ten. About a quarter of those were measured as diffusivities, which we multiplied by our own heat capacities. For 19 oxide and nitride films the median was 0.8 too, but that range was 0.5 to 1.6, and it predicted the changes between one laboratory's films no better than assuming none. In–Zn and In–Ga–Zn oxides read 0.45 to 0.75, and no oxide of Hf or Zr could be checked. Other temperatures are nearly unchecked, and the cold values can be much lower still, as Si₃N₄'s was at 100 K.", "at_300_k_w_per_m_k": 0.876, "along_x_y_and_z_at_300_k_w_per_m_k": [0.918, 0.873, 0.837], "by_temperature_w_per_m_k": {"100 K": 0.465, "150 K": 0.629, "200 K": 0.743, "250 K": 0.821, "300 K": 0.876, "400 K": 0.942, "500 K": 0.978, "600 K": 0.999}}, "dielectric_response": {"method": "Perturbation theory in r²SCAN+rVV10 by our DFT code, on a shifted 2×2×2 mesh, with the ions' part from the harmonic modes at Γ. One soft mode can dominate that part in a cell.", "known_error": "These weren't themselves checked against measurements. In 356 oxide cells both constants were a median 2% above those of a method in VASP, whose static constant erred by about 25% against measured oxides. That one was 1.6 to 1.8 times too high for five of nine films with much La or Zr, and only 0.4 to 0.6 of the four highest measured constants, those of Nb₂O₅, SrTa₂O₆, LaLuO₃ and a bismuth borate.", "electronic_dielectric_constant": 4.39, "static_dielectric_constant": 17.2, "mean_born_charges_e": {"In": 3.38, "O": -2.22, "Sn": 4.06, "Zn": 2.23, "Zr": 4.97}}, "run_times": ["r²SCAN+rVV10 relaxation, perturbation theory with a field and Allen–Feldman sums in our DFT code (98 atoms): 578 s on 16 vCPUs (AMD EPYC)."]}